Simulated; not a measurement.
{"formula": "Zr3TiO", "space_group": "Pm-3m", "property": "electric field gradients and quadrupole couplings", "method": {"name": "r²SCAN", "program": "dft", "known_error": "In our tests on 74 crystals, 83 quadrupole couplings of various elements lay typically 10% from the measured ones, and within 25% four times in five, though small ones can be far off."}, "notes": ["Vzz at other sites: Ti 0 by symmetry, O 0 by symmetry."], "caution": "Some of these results are doubtful; see the notes after them.", "structure": {"cell": {"a": 4.476}, "sites": [["Zr", "3c", 0, 0.5, 0.5], ["Ti", "1a", 0, 0, 0], ["O", "1b", 0.5, 0.5, 0.5]], "relaxed_in": "r²SCAN", "starting_structure": "a calculated one from the Alexandria database"}, "values": {"sites": null}, "ground_state": {"method": "r²SCAN", "program": "dft", "energy_above_hull_meV_per_atom": 77, "magnetic_order": "none"}, "notes_on_the_results": {"notes": ["The gradients are for atoms at rest. Vzz is the tensor's principal value of largest size, in 10²¹ V/m², and η its asymmetry. C_Q is the size of eQVzz/h, for ⁹¹Zr, which has spin 5/2 and Q = −176 mb (Stone, IAEA, INDC(NDS)-0833, 2021). None is given as a value, since a gradient at Zr didn't settle.", "The gradient at Zr didn't settle, since its Vzz of about −0.03 changes by 0.09 on a coarser mesh of k-points.", "At another element's site that isn't called unsure, a coarser mesh of k-points may change the gradient by up to a quarter, or by 0.04 × 10²¹ V/m² where it is small."]}, "run_times": {"this_property": ["r²SCAN single point with electric field gradients, 2 runs (5 atoms): 7 s (2,048 k-points) and 11 s (4,394 k-points) on 4 vCPUs (AMD EPYC)."]}}